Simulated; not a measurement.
{"formula": "Ba0.75Ca0.25Zn2Si2", "space_group": "I4/mmm", "property": "random alloy", "of": {"alloy": "Ba1-xCaxZn2Si2", "x": 0.25}, "method": {"name": "r²SCAN on a special quasirandom cell of 80 atoms, at 0 K and without the entropy of mixing", "program": "The DFT code, and icet 4.0 for the arrangement", "known_error": "We have no test on such alloys, and in our tests on eight alloys of two metals, the mixing energy missed the measured or fitted one by 17 meV per atom on average, and by 48 in Cu–Au."}, "notes": ["In our tests two codes' mixing energies differed by up to 1.3 meV per atom, which here would be 0.03 eV in the interaction parameter.", "Neither end member was found to have moments, and the cell was calculated without spin.", "The cell holds only 4 Ca atoms, so it is a rough stand-in for a random alloy.", "The formation energy is relative to bcc Ba, fcc Ca, hcp Zn and diamond Si."], "structure": {"cell": {"a": 4.421, "c": 10.148}, "sites": [[{"Ba": 0.75, "Ca": 0.25}, "2a", 0, 0, 0], ["Zn", "4d", 0, 0.5, 0.25], ["Si", "4e", 0, 0, 0.3807]], "relaxed_in": "r²SCAN", "starting_structure": "one between the relaxed BaZn2Si2 and CaZn2Si2, both begun in the structure of BaZn2Si2, which is a calculated one from the Materials Project"}, "values": {"mixing_energy_meV_per_atom": 8.6, "interaction_parameter_eV_per_shared_site": 0.229, "formation_energy_eV_per_atom": -0.34, "density_g_per_cm3": 5.02, "volume_Å3_per_atom": 19.83, "volume_above_vegards_law_percent": 0.2}, "ground_state": {"method": "r²SCAN", "program": "dft", "energy_above_hull_meV_per_atom": 11}, "notes_on_the_results": {"notes": ["By a learned potential, CaZn2Si2 would distort in this structure and gain 2 meV per atom. Its energy and volume leave that out, while the alloy's cell was free to distort, so the mixing energy may be too low, and the departure from Vegard's law may be the distortion's.", "The mixing energy takes the end members on the cell's own k-points, and would be 8.4 meV per atom with them on their usual meshes. In our tests on small cells of metals, the k-points left errors of up to 4 meV per atom in the mixing energy.", "The structure is the supercell's average, in BaZn2Si2's symmetry, and the atoms lie up to 0.10 Å from its sites. A learned potential took the relaxation's first steps, and DFT finished it."]}, "run_times": {"this_property": ["r²SCAN single point, 5 runs (5 atoms): from 7 s (400 k-points, light settings) to 14 s (5×5×5 k-mesh, spin-polarised) on 4 vCPUs, summing to 46 s.", "r²SCAN relaxation, 2 runs (5 atoms, 5 steps): 13 s (400 k-points) and 16 s (864 k-points) on 4 vCPUs (AMD EPYC).", "r²SCAN single point with band energies (5 atoms, 432 k-points, bands at 199 k-points): 15 s on 4 vCPUs (AMD EPYC).", "The learned potential PET-MAD, first guess at the structure, which DFT may not use (5 atoms): 10 s on 4 vCPUs (Intel Xeon).", "r²SCAN single point, 7 runs (5 atoms): from 5 s (400 k-points, light settings) to 11 s (1,024 k-points) on 4 vCPUs (AMD EPYC), summing to 57 s.", "r²SCAN single point (80 atoms, 4×4×4 k-mesh): 2.7 min on 16 vCPUs (AMD EPYC).", "r²SCAN relaxation, 2 runs (5 atoms): 12 s (512 k-points, 6 steps) and 13 s (972 k-points, 3 steps) on 4 vCPUs (AMD EPYC).", "r²SCAN relaxation (80 atoms, 3×3×3 k-mesh, 4 steps): 2.5 min on 16 vCPUs (AMD EPYC).", "r²SCAN single point with band energies (5 atoms, 512 k-points, bands at 210 k-points): 9 s on 4 vCPUs (AMD EPYC).", "The learned potential PET-MAD, relaxations of the shaken end members, with the choice of their supercell (80 atoms): 69 s on 4 vCPUs (Intel Xeon).", "icet and the learned potential PET-MAD, search for a special quasirandom structure, and its relaxation to start DFT from (80 atoms): 24 s on 4 vCPUs (Intel Xeon).", "Together these used 1.7 vCPU-hours.", "Its runs, timed or not, include those on its pure end members."]}}